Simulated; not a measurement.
{"formula": "EuRu2Ge2", "space_group": "I4/mmm", "property": "surface energy and work function", "of": {"face": "(0 0 1)", "terminations": ["Eu, with Ge at 1.38 Å beneath it as cut", "Ge, with 2 Ru at 1.14 Å beneath it as cut"]}, "method": {"name": "r²SCAN on a slab", "program": "dft", "known_error": "In our r²SCAN tests on four faces of Fe and Ni, work functions were 0.25 to 1.0 eV too low, and Fe's mean surface energy matched measurement; other magnets' are untested."}, "notes": ["The slab was started in the crystal's magnetic order, and no other was tried at the face.", "The surface stress is rough: in our test on one face of a metal, it went from 0.8 to 1.9 N/m with the mesh and the thickness.", "The moments are sizes, for each element's outermost atoms, however deep those lie. Each is within a sphere whose radius is about 0.4 of its atom's shortest bond, so a change in that bond at the face changes the value by that alone.", "The cut breaks 21.8 Eu–Ge (3.33 Å), 21.8 Eu–Ru (3.31 Å) and 5.5 Ge–Ge (2.76 Å) bonds per nm², for the two new faces together.", "The slab's two sides differ, so its energy and stress are their means, and any pair of numbers is in the order of the terminations.", "The slab is bare and stoichiometric. A learned potential (PET-OMat) chose its cut and starting positions, from which r²SCAN relaxed it, with its middle held. A reconstruction may have been missed, and no other thickness was tried.", "The remaining notes are on the crystal's structure and ground state.", "r²SCAN puts Eu's filled 4f levels too high, which narrows the gap of a compound of divalent Eu or closes it, and its volume can be 5% too small.", "r²SCAN can choose the wrong magnetic order in a metal."], "structure": {"cell": {"a": 4.282, "c": 10.095}, "sites": [["Eu", "2a", 0, 0, 0], ["Ru", "4d", 0, 0.5, 0.25], ["Ge", "4e", 0, 0, 0.3633]], "relaxed_in": "r²SCAN", "starting_structure": "a calculated one from the Materials Project", "slab": {"atoms": 15, "thickness_A": 15.1, "surface_cell": {"a": 4.28, "b": 4.28, "gamma": 90.0}}}, "values": {"mean_surface_energy_J_per_m2": 1.21, "work_function_eV": [2.15, 4.85], "mean_tensile_surface_stress_averaged_over_directions_N_per_m": 0.0, "outer_atoms_move_out_from_slab_middle_A": [{"Eu": -0.31}, {"Ge": -0.09}], "moment_within_spheres_of_topmost_atoms_μB": [{"Eu": 6.84}, {"Eu": 6.72}], "their_moment_within_spheres_in_the_crystal_μB": [{"Eu": 6.75}, {"Eu": 6.75}]}, "ground_state": {"method": "r²SCAN", "program": "dft", "energy_above_hull_meV_per_atom": 0, "magnetic_order": "ferromagnetic"}, "notes_on_the_results": {"notes": ["Another cut of this face gives 1.14 J/m²."]}, "run_times": {"this_property": ["The learned potential PET-OMat, first guess at the structure, which DFT may not use (5 atoms): 7 s on 4 vCPUs (AMD EPYC).", "The learned potential PET-OMat, screening and relaxations of candidate slabs, 3 runs (at most 96 atoms): from 27 s (1 face) to 1.9 min (12 faces) on 16 vCPUs (AMD EPYC), summing to 2.8 min.", "r²SCAN relaxation in a fixed cell, 5 runs (spin-polarised, cell with vacuum): from 30 s (15 atoms, 81 k-points, 5 steps) to 2.4 min (30 atoms, 36 k-points, 4 steps) on 16 vCPUs (AMD EPYC), summing to 6.8 min.", "r²SCAN single point, 9 runs (spin-polarised): from 40 s (5 atoms, 2,873 k-points) to 1.7 min (15 atoms, 169 k-points, cell with vacuum) on 16 vCPUs (AMD EPYC), summing to 10 min.", "r²SCAN single point (5 atoms, 13×13×13 k-mesh, spin-polarised): 17 s on 4 vCPUs (AMD EPYC).", "Together these used 5.4 vCPU-hours.", "These runs were for 5 cuts of its faces together."]}}